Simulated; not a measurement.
{"formula": "Cs3Mg2Br7", "space_group": "I4/mmm", "property": "band gap", "method": {"name": "HSE06, without phonons or spin–orbit coupling, but for the values that name the coupling", "program": "dft"}, "notes": ["Coordinates of k are in the reciprocal axes of the conventional cell."], "values": {"band_gap_eV": 4.48, "gap_type": "indirect", "valence_top_at": "zone-boundary point k = (0.5, 0.5, 0)", "conduction_bottom_at": "Γ", "least_direct_gap_eV": 4.72, "least_direct_gap_at": "Γ", "band_gap_with_spin_orbit_eV": 4.38}, "structure": {"cell": {"a": 5.35, "c": 28.188}, "sites": [["Cs", "2a", 0, 0, 0], ["Cs", "4e", 0, 0, 0.1824], ["Mg", "4e", 0, 0, 0.4035], ["Br", "2b", 0, 0, 0.5], ["Br", "4e", 0, 0, 0.3099], ["Br", "8g", 0, 0.5, 0.0934]], "relaxed_in": "r²SCAN+rVV10", "starting_structure": "a calculated one from the Alexandria database"}, "ground_state": {"method": "r²SCAN+rVV10", "program": "dft", "energy_above_hull_meV_per_atom": 19, "band_gap_eV": 4.04, "magnetic_order": "none"}, "notes_on_the_results": {"notes": ["The gap with spin–orbit coupling is HSE06's, less the 0.10 eV that the coupling takes from the gap in r²SCAN on this structure."], "on_the_method": {"known_error": "In our tests on ten ionic halides to which it gave 4 to 6 eV, HSE06 was 1.1 to 2.6 eV narrower than the measured band gap."}}, "run_times": {"this_property": ["HSE06 single point with band energies (12 atoms, 25 k-points, bands at 5 k-points): 22 s on 16 vCPUs (Intel Xeon).", "r²SCAN single point, 2 runs (12 atoms): 6 s (25 k-points) and 11 s (100 k-points) on 4 vCPUs (Intel Xeon).", "r²SCAN single point with band energies, 2 runs (12 atoms, 25 k-points): 11 s (bands at 19 k-points) and 13 s (bands at 30 k-points) on 4 vCPUs (Intel Xeon).", "r²SCAN+SOC single point with band energies (12 atoms, 25 k-points, with a search for the band edges over many further k-points): 9 s on 16 vCPUs (Intel Xeon).", "Together these used 11 vCPU-minutes.", "Of these, the runs added for a study of the band edges with spin–orbit coupling (methods run: r²SCAN, r²SCAN+SOC) used 5.1 vCPU-minutes.", "A calculation may also rest on runs that weren't added for it."]}}